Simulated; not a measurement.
{"formula": "Ba2Y3Si2O8F5", "space_group": "Pba2", "property": "Seebeck coefficient against doping and temperature", "of": {"carriers": "holes"}, "method": {"name": "Boltzmann equation at a constant relaxation time, on HSE06's bands with spin–orbit coupling, as our own script fitted them to its levels and r²SCAN's", "program": "The DFT code and BoltzTraP2 26.3.1", "known_error": "In our only tests with gaps over 1 eV in r²SCAN, on three oxides and TiCoSb, whose gaps reach 2.2 eV, it fell short of all 14 measured coefficients, typically by a third. Our checks add no k-points between the lines that a note describes, so a value can occasionally be off by several times what they show, above all where many bands cross near an edge, as in a supercell."}, "notes": ["Each mass is that of one parabolic band with as many holes and the same conductivity or Seebeck coefficient.", "While one sign of carrier conducts, the coefficient depends on how the relaxation time changes with energy, and not on its length. The second set of values has scattering in proportion to the density of states, which in doped crystals missed measurements by more, nearly always falling short, and sometimes had the wrong sign.", "The highest power factor is sought among the dopings of 10¹⁷ to 10²¹ per cm³ that give the coefficient the carriers' own sign, and leave the Fermi level within 0.5 eV of the gap.", "Doping only moves the Fermi level in the static crystal's bands, which is crude at 10²¹ per cm³. Phonon drag and polarons are left out, and whether the crystal can be so doped or so heated isn't calculated.", "The remaining notes are on the crystal's structure and ground state.", "The gap in r²SCAN is typically 20 to 30% too narrow, by our tests."], "caution": "Some of these results are doubtful; see the notes after them.", "structure": {"cell": {"a": 8.874, "b": 12.647, "c": 5.095}, "sites": [["Ba", "4c", 0.1414, 0.2945, 0], ["Y", "2a", 0, 0, 0.0042], ["Y", "4c", 0.1781, 0.5609, 0.444], ["Si", "4c", 0.0766, 0.8429, 0.4386], ["O", "4c", 0.0825, 0.8581, 0.7536], ["O", "4c", 0.0885, 0.1264, 0.3176], ["O", "4c", 0.1222, 0.7259, 0.3339], ["O", "4c", 0.1873, 0.9259, 0.2804], ["F", "2b", 0, 0.5, 0.1551], ["F", "4c", 0.0622, 0.4102, 0.6093], ["F", "4c", 0.2273, 0.0779, 0.8436]], "relaxed_in": "r²SCAN", "starting_structure": "a measured one from the Crystallography Open Database"}, "values": {"net_doping_per_cm3": [1e+18, 1e+19, 1e+20, 1e+21], "seebeck_coefficient_microvolt_per_K": {"300 K": [736, 538, 339, 133], "600 K": [767, 569, 370, 166], "900 K": [792, 594, 395, 194]}, "seebeck_coefficient_with_scattering_by_density_of_states_microvolt_per_K": {"300 K": [734, 535, 336, 130], "600 K": [774, 576, 377, 176], "900 K": [800, 602, 403, 203]}, "seebeck_coefficient_by_axis_microvolt_per_K": {"a": {"300 K": [738, 540, 340, 131], "600 K": [760, 561, 362, 155], "900 K": [776, 578, 378, 174]}, "b": {"300 K": [733, 535, 336, 132], "600 K": [768, 569, 370, 167], "900 K": [788, 589, 390, 188]}, "c": {"300 K": [812, 613, 414, 204], "600 K": [864, 666, 467, 268], "900 K": [960, 761, 563, 369]}}, "conductivity_over_relaxation_time_1e18_per_ohm_m_s": {"300 K": [0.0042, 0.042, 0.41, 3.8], "600 K": [0.003, 0.03, 0.3, 2.7], "900 K": [0.0024, 0.024, 0.23, 2.1]}, "conductivity_over_relaxation_time_by_axis_1e18_per_ohm_m_s": {"a": {"300 K": [0.0048, 0.048, 0.47, 4.4], "600 K": [0.0034, 0.034, 0.33, 3.0], "900 K": [0.0025, 0.025, 0.25, 2.2]}, "b": {"300 K": [0.0076, 0.076, 0.75, 6.8], "600 K": [0.0055, 0.055, 0.54, 4.9], "900 K": [0.0042, 0.042, 0.42, 3.8]}, "c": {"300 K": [0.00018, 0.0018, 0.018, 0.22], "600 K": [0.00024, 0.0024, 0.024, 0.26], "900 K": [0.00035, 0.0035, 0.035, 0.38]}}, "fermi_level_below_the_valence_band_top_eV": {"300 K": [-0.18, -0.12, -0.06, 0.02], "600 K": [-0.39, -0.27, -0.15, -0.02], "900 K": [-0.61, -0.43, -0.25, -0.06]}, "conductivity_mass_in_electron_masses": {"300 K": [6.8, 6.8, 6.8, 7.4], "600 K": [9.3, 9.3, 9.4, 10], "900 K": [12, 12, 12, 13]}, "seebeck_mass_in_electron_masses": {"300 K": [6.6, 6.5, 6.4, 5.2], "600 K": [4.2, 4.2, 4.1, 3.5], "900 K": [3.4, 3.4, 3.3, 3.0]}, "highest_power_factor_over_relaxation_time_1e10_W_per_m_K2_s": {"300 K": 7.8, "600 K": 7.8, "900 K": 8.1}, "doping_at_that_power_factor_per_cm3": {"300 K": 5e+20, "600 K": 7e+20, "900 K": 1e+21}, "seebeck_coefficient_at_that_power_factor_microvolt_per_K": {"300 K": 190, "600 K": 197, "900 K": 197}, "gap_of_these_bands_eV": 6.7}, "ground_state": {"method": "r²SCAN", "program": "dft", "energy_above_hull_meV_per_atom": 3, "magnetic_order": "none"}, "notes_on_the_results": {"notes": ["The holes are so heavy that they may hop rather than move in bands, which the calculation assumes.", "The bands are r²SCAN's, corrected by a fit to HSE06's own levels at 35 k-points. Near the edges the fit misses a point that is left out of it by about 1 meV, on average.", "The bands have a gap of 6.70 eV, against a gap of 5.63 eV in r²SCAN with spin–orbit coupling.", "The sums count the calculated bands' states within 1.2 eV of the band edges, with BoltzTraP2's limit on the Fermi function's argument (fd._FD_XMAX) set to 60. For the second set, our script finds the mean squared velocity at each energy in bins of 0.005 meV, on up to eight randomly shifted k-meshes.", "BoltzTraP2 interpolated the bands from 360 k-points that symmetry leaves distinct, and misses further points near the edges by about 1 meV. The crystal's lattice planes lie up to 12.6 Å apart, so each k-point near a band edge was put on a line of 16 across the zone, at right angles to those planes. As a check, the sums were repeated with lines of half as many, and with a Fourier series that is smoother from one line to the next, each time with other random shifts. That changes the given tables of Seebeck coefficients and conductivities by 5% or less, with a coefficient's size taken as at least 86 μV/K and at most 500.", "The values without an axis are for grains of all orientations side by side. It can conduct under 5% as well along c as it does at best, so the coefficient there is of little use."]}, "run_times": {"this_property": ["r²SCAN+SOC single point with band energies, 5 runs (40 atoms, 24 k-points): from 48 s (bands at 21 k-points) to 2.4 min (bands at 22 k-points) on 16 vCPUs, summing to 7.7 min.", "Gaussian-process model of a hybrid's correction to the bands, 3 runs: 1 to 2 s each on 4 vCPUs (AMD EPYC), summing to 5 s.", "HSE06+SOC single point with band energies, 5 runs (40 atoms, 8 k-points, bands at 6 k-points, light settings): 3.3 to 5.5 min each on 32 vCPUs (Intel Xeon), summing to 21 min.", "r²SCAN+SOC single point with band energies, 6 runs (40 atoms, 24 k-points): from 3.5 min to 10 min (both of those: bands at 47 k-points) on 16 vCPUs (Intel Xeon), summing to 36 min.", "BoltzTraP2, band interpolation and Boltzmann transport, 3 runs (40 atoms, 52 bands): from 34 s (195 irreducible k-points) to 46 s (360 irreducible k-points) on 4 vCPUs (AMD EPYC), summing to 2.0 min.", "Together these used 23 vCPU-hours."]}}